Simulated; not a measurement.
{"formula": "CaMn4Sn6", "space_group": "I-42m", "property": "relaxed structure and formation energy", "method": {"name": "r²SCAN", "program": "dft", "known_error": "On magnetic metals in our tests, it missed measured formation enthalpies by 0.08 eV per atom and volumes by 2% on average. Its competing phases and elements may have used any of our builds. Put on one zero, their energies agreed within 0.13 meV per atom in nine of ten, but about one magnetic run in fifty ended in another state."}, "notes": ["A learned potential took the relaxation's first steps, and DFT finished it. No distortion of lower symmetry was looked for, except any that an order of spins or orbitals brings, so the crystal may be unstable against one.", "The values with spin–orbit coupling rest on a further run, with no atom moved and the spins started along c. All the others leave it out.", "The hull is built from a list of measured and predicted phases of these elements, in the same method. Most of those were relaxed by a learned potential and then loosely by DFT, which in a few left the potential's cell as it was.", "In our tests the cohesive energies of 22 transition metals missed by 0.4 eV per atom on average, and a compound carries its elements' errors in proportion.", "The states at the Fermi level are averaged over about 0.1 eV.", "A label such as Sn1 counts that element's sites, in the structure's order.", "Our list of phases has no other structure of this formula, so none was compared.", "r²SCAN puts grey tin, the reference for Sn, about 0.1 eV per atom too far below white tin, the metal (against the real difference in Mehl et al., arXiv:2010.07168). So a metal's formation energy can be about 0.1 eV too high for each Sn atom, as our fit to measured intermetallics also finds, with a wide scatter. That changes its energy above the hull only where elemental Sn is a competing phase.", "r²SCAN can give a metal moments that are too large, or that the real one lacks, and can choose the wrong order.", "r²SCAN's large moments on Mn made several metals' volumes over 5% too large in our tests."], "caution": "Some of these results are doubtful; see the notes after them.", "values": {"formation_energy_eV_per_atom": -0.08, "energy_above_hull_meV_per_atom": 107, "cohesive_energy_eV_per_atom": 3.22, "band_gap_eV": 0.0, "states_at_fermi_level_per_eV_per_atom": 0.46, "unenhanced_sommerfeld_coefficient_mJ_per_K2_per_mol_of_atoms": 1.08, "density_g_per_cm3": 6.6, "volume_Å3_per_atom": 22.23, "magnetic_order": "antiferromagnetic", "kind_of_order_is_decided_in_this_method": true, "net_moment_μB_per_formula_unit": 0.0, "formation_energy_with_spin_orbit_eV_per_atom": -0.079, "band_gap_with_spin_orbit_eV": 0.0, "states_at_fermi_level_with_spin_orbit_per_eV_per_atom": 0.46, "dimensions_of_bonding": 3, "is_polar": false, "nearest_neighbours_Å": {"Mn–Sn": 2.62, "Ca–Sn": 3.52}, "neighbours": {"Ca": "12 Sn (4 at 3.52, 4 at 3.54 and 4 at 3.60 Å) and 4 Mn at 3.58 Å", "Mn": "6 Sn at 2.62 to 2.85 Å, 3 Mn (2 at 2.62 and 1 at 2.96 Å) and 1 Ca at 3.58 Å", "Sn1": "4 Mn at 2.80 Å, 4 Sn at 3.24 Å and 2 Ca at 3.52 Å", "Sn2": "4 Mn (1 at 2.62, 2 at 2.77 and 1 at 2.85 Å), 2 Sn at 3.24 Å and 2 Ca at 3.54 and 3.60 Å"}, "lowest_mixture_of_other_formulas": [{"formula": "Mn3Sn2", "space_group": "Pnma", "share_of_atoms": 0.606, "formation_energy_eV_per_atom": -0.062, "structure_is_from": "the Materials Project"}, {"formula": "CaSn2", "space_group": "R-3m", "share_of_atoms": 0.273, "formation_energy_eV_per_atom": -0.548, "structure_is_by_analogy": true}, {"formula": "Sn", "share_of_atoms": 0.121}], "energy_above_that_mixture_meV_per_atom": 107}, "structure": {"cell": {"a": 7.031, "c": 9.893}, "sites": [["Ca", "2a", 0, 0, 0], ["Mn", "8i", 0.1486, 0.1486, 0.4202], ["Sn", "4c", 0, 0.5, 0], ["Sn", "8i", 0.2, 0.2, 0.704]], "relaxed_in": "r²SCAN", "before_relaxation": {"source": "a calculated one from the Open Quantum Materials Database", "space_group": "I-42m", "cell": {"a": 6.832, "c": 9.606}, "sites": [["Ca", "2a", 0, 0, 0], ["Mn", "8i", 0.1499, 0.1499, 0.4305], ["Sn", "4c", 0, 0.5, 0], ["Sn", "8i", 0.1878, 0.1878, 0.7165]]}}, "notes_on_the_results": {"notes": ["The formation energy is relative to fcc Ca, antiferromagnetic δ-Mn (lower in r²SCAN than its usual form) and grey Sn.", "In its magnetic order, a distortion shifts atoms by up to 0.06 Å, which is averaged out in the structure that is given."]}, "run_times": {"relaxation_and_ground_state": ["The learned potential PET-OMat, first guess at the structure, which DFT may not use (11 atoms): 8 s on 4 vCPUs (Intel Xeon).", "r²SCAN single point, 4 runs (11 atoms, spin-polarised): from 22 s (75 k-points) to 49 s (5×5×5 k-mesh, light settings) on 4 vCPUs (Intel Xeon), summing to 2.5 min.", "r²SCAN single point, 12 runs (spin-polarised): from 11 s (22 atoms, 64 k-points, light settings) to 1.7 min (22 atoms, 192 k-points) on 16 vCPUs (Intel Xeon), summing to 6.0 min.", "r²SCAN relaxation, 3 runs (spin-polarised): from 19 s (11 atoms, 144 k-points, 7 steps) to 88 s (11 atoms, 192 k-points, 9 steps) on 16 vCPUs, summing to 2.2 min.", "r²SCAN single point with band energies (22 atoms, 192 k-points, bands at 109 k-points, spin-polarised): 3.5 min on 16 vCPUs (Intel Xeon).", "r²SCAN single point with density of states (22 atoms, 32 k-points, 256-point k-mesh for the density of states, spin-polarised): 51 s on 16 vCPUs (Intel Xeon).", "r²SCAN+SOC single point with density of states (22 atoms, 32 k-points, 256-point k-mesh for the density of states): 2.7 min on 16 vCPUs (Intel Xeon).", "Together these used 4.2 vCPU-hours."]}}